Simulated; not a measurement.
{"formula": "Sr3SnBr4F4", "space_group": "P4mm", "property": "spin–orbit splittings at the band edges", "method": {"name": "r²SCAN with spin–orbit coupling", "program": "dft", "known_error": "In our tests on 11 semiconductors with no atom heavier than tellurium, r²SCAN's split-off energies were typically 5% under the measured ones (in Carrier and Wei, arXiv:cond-mat/0403409), while its gaps are usually too narrow, and its spin splittings have had only one test against measurement (Sakano et al., arXiv:1205.3005)."}, "notes": ["The bands, and so the gap, were made self-consistent with spin–orbit coupling, with no atom moved.", "Coordinates of k are in the reciprocal axes of the conventional cell.", "The remaining notes are on the crystal's structure and ground state.", "The gap of a halide in r²SCAN is typically 25 to 35% too narrow, by our tests."], "structure": {"cell": {"a": 4.177, "c": 15.086}, "sites": [["Sr", "1a", 0, 0, 0], ["Sr", "1a", 0, 0, 0.5011], ["Sr", "1b", 0.5, 0.5, 0.6837], ["Sn", "1b", 0.5, 0.5, 0.1842], ["Br", "1a", 0, 0, 0.2633], ["Br", "1a", 0, 0, 0.7677], ["Br", "1b", 0.5, 0.5, 0.4186], ["Br", "1b", 0.5, 0.5, 0.9178], ["F", "2c", 0.5, 0, 0.0912], ["F", "2c", 0.5, 0, 0.593]], "relaxed_in": "r²SCAN", "starting_structure": "a calculated one, made by putting other elements into a structure from the Materials Project or the Crystallography Open Database and relaxing it with the learned potential PET-OMat"}, "values": {"r²SCAN_gap_without_the_coupling_eV": 3.23, "r²SCAN_gap_with_the_coupling_eV": 3.17, "valence_top_at": "near k = (0.48, 0, 0.5)", "conduction_bottom_at": "near k = (0.01, 0.01, 0.5)", "valence_spin_splitting_meV": 18, "valence_spin_splitting_coefficient_α_eV_Å": 0.28, "conduction_spin_splitting_meV": 7, "conduction_spin_splitting_coefficient_α_eV_Å": 0.16}, "ground_state": {"method": "r²SCAN", "program": "dft", "energy_above_hull_meV_per_atom": 28, "magnetic_order": "none"}, "notes_on_the_results": {"notes": ["Without the coupling, neither edge is a threefold level that lies clear of the other bands, so no split-off energy is given.", "Spins at the valence edge: the band's two branches lie 18 meV apart. The edge lies 0.031 Å⁻¹ from R, where time reversal makes them meet, and 5.5 meV higher than the band there. Near R they part by 2αk, with a linear coefficient α of 0.28 eV Å along [1 0 0] and next to nothing across it. The spins keep mostly to one axis, along [0 1 0]. Their component along it makes up 99% of their squared length, with each direction of k weighted by its splitting squared. The points that are equivalent to it, or nearly, have other axes, and over them all the share is 50%. Rashba's pattern makes up 42% of the spins' squared length, with the same weights.", "Spins at the conduction edge: the band's two branches lie 6.9 meV apart. The edge lies 0.022 Å⁻¹ from Z, where time reversal makes them meet, and under 1 meV lower than the band there. Near Z they part by 2αk, with a linear coefficient α of 0.16 eV Å across [0 0 1] and next to nothing along it. The spins circle round the point at right angles to k, in Rashba's pattern. Their component along any one axis makes up at most 50% of their squared length, with each direction of k weighted by its splitting squared. Rashba's pattern makes up 100% of the spins' squared length, with the same weights."]}, "run_times": {"this_property": ["r²SCAN+SOC single point with band energies (12 atoms, 32 k-points, with a search for the band edges over many further k-points): 36 s on 16 vCPUs (Intel Xeon)."]}}